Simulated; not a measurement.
{"formula": "C13H19ClGeN2", "space_group": "P-1", "property": "Bader charges", "method": {"name": "r²SCAN+rVV10, with Bader's analysis of the density", "program": "our DFT code", "known_error": "In our tests on over 100 crystals, our DFT code's and VASP's mean charges of an element differed by 0.01 e in the median, and by about 0.3 e at most, in perchlorates, where our DFT code's match a calculation with all the electrons."}, "notes": ["Sites are numbered by element in the order of the structure's list, and are given only where an element's atoms differ by 0.05 e or more.", "A Bader charge is not an oxidation state: in a salt it's usually smaller, and in an alloy it also counts how the atoms share the space.", "Our own script averages the atoms' charges, and gives any maximum of the density on a bond between two like atoms of a non-metal or metalloid to those atoms.", "The remaining notes are on the crystal's structure and ground state.", "In a crystal of molecules, the gap in r²SCAN+rVV10 was typically 35 to 45% narrower than by G₀W₀ in our tests."], "structure": {"cell": {"a": 7.596, "b": 9.608, "c": 10.705, "alpha": 116.5, "beta": 96.24, "gamma": 104.15}, "sites": [["N", "2i", 0.0502, 0.1047, 0.2554], ["N", "2i", 0.2551, 0.1274, 0.8717], ["H", "2i", 0.0819, 0.4024, 0.2765], ["H", "2i", 0.1201, 0.6842, 0.4715], ["H", "2i", 0.1202, 0.6815, 0.1246], ["H", "2i", 0.1818, 0.4494, 0.6852], ["H", "2i", 0.1695, 0.6415, 0.9566], ["H", "2i", 0.1922, 0.3025, 0.1428], ["H", "2i", 0.2377, 0.3163, 0.4355], ["H", "2i", 0.2319, 0.5354, 0.0433], ["H", "2i", 0.305, 0.1099, 0.4369], ["H", "2i", 0.3322, 0.9353, 0.5242], ["H", "2i", 0.3414, 0.2118, 0.2978], ["H", "2i", 0.3415, 0.3648, 0.8157], ["H", "2i", 0.3766, 0.6024, 0.2925], ["H", "2i", 0.3966, 0.5842, 0.4499], ["H", "2i", 0.3997, 0.9095, 0.1631], ["H", "2i", 0.445, 0.3689, 0.9944], ["H", "2i", 0.4667, 0.8002, 0.2429], ["H", "2i", 0.484, 0.2265, 0.045], ["H", "2i", 0.5074, 0.4822, 0.3161], ["Ge", "2i", 0.1578, 0.9365, 0.8945], ["C", "2i", 0.0363, 0.9886, 0.294], ["C", "2i", 0.0748, 0.7442, 0.4154], ["C", "2i", 0.1041, 0.3323, 0.6755], ["C", "2i", 0.1439, 0.1458, 0.7781], ["C", "2i", 0.1838, 1, 0.394], ["C", "2i", 0.2005, 0.8941, 0.4461], ["C", "2i", 0.2001, 0.2821, 0.7564], ["C", "2i", 0.2068, 0.366, 0.2595], ["C", "2i", 0.2174, 0.2494, 0.318], ["C", "2i", 0.2232, 0.6548, 0.0618], ["C", "2i", 0.3822, 0.5176, 0.3335], ["C", "2i", 0.4128, 0.7898, 0.1388], ["C", "2i", 0.4438, 0.2412, 0.9514], ["Cl", "2i", 0.3081, 0.7678, 0.7328]], "relaxed_in": "r²SCAN+rVV10", "starting_structure": "a measured one from the Crystallography Open Database"}, "values": {"mean_charges_e": {"N": -1.34, "H": 0.03, "Ge": 1.14, "C": 0.13, "Cl": -0.67}, "charges_of_unlike_sites_e": {"H1": 0.01, "H2": 0.08, "H3": 0.02, "H4": 0.07, "H5": 0.01, "H6": 0.0, "H7": 0.02, "H8": -0.01, "H9": 0.05, "H10": 0.05, "H11": 0.05, "H12": 0.04, "H13": 0.01, "H14": 0.02, "H15": 0.02, "H16": 0.0, "H17": -0.01, "H18": 0.05, "H19": 0.01, "C1": 0.57, "C2": -0.01, "C3": -0.03, "C4": 0.55, "C5": -0.02, "C6": -0.02, "C7": -0.03, "C8": 0.02, "C9": 0.35, "C10": -0.02, "C11": -0.02, "C12": 0.03, "C13": 0.35}, "mean_basin_volumes_Å3": {"N": 12.3, "H": 6.6, "Ge": 22.1, "C": 9.4, "Cl": 32.8}}, "ground_state": {"method": "r²SCAN+rVV10", "program": "our DFT code", "energy_above_hull_meV_per_atom": 141, "magnetic_order": "none"}, "run_times": {"this_property": ["Our DFT code, r²SCAN+rVV10 single point with Bader charges (72 atoms, 72 k-points): 46 s on 16 vCPUs (AMD EPYC)."]}}